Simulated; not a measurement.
{"reaction": "TiCl2(NH2)2 → TiCl2(NH2) + NH2", "what": "Loss of NH2 from diamidodichlorotitanium as a radical, in the gas", "ligands": {"NH2": "amido"}, "about": "Each species is calculated as one uncharged molecule in vacuum, in its lowest form found, whatever its form in a real solid, liquid or vapour. Molecules are chosen to fill series, and some have never been made.", "series": ["Loss of NH2 from MCl2(NH2)2 as a radical, in the gas", "Loss of X from TiCl2X2 as a radical, in the gas", "Loss of NH2 from Ti(NH2)2Z2 as a radical, in the gas", "Loss of NH2 from Ti(NH2)ₙCl₄₋ₙ as a radical, in the gas"], "method": {"program": "The DFT code, in Gaussian basis sets, with all electrons and scalar relativity (X2C).", "structures": "Shapes, conformers and spins were searched with the learned potential OrbMol-v2. The lowest few of each spin were then relaxed in PBE0-D3(BJ), which also gave the harmonic vibrations. That used x2c-TZVPPall on C and H, and the energies' basis on other atoms.", "energies": "Single points on those structures, each with a search for lower electronic states, in x2c-TZVPPall (quadruple zeta from K on) with added diffuse functions, and with no counterpoise correction. Open shells are unrestricted, and so is a singlet where that lowers it. Each species has the spin that is lowest in ωB97M-V, which is the main method. ωB97M(2) is a double hybrid. Its second-order term can fail badly for a partly filled d shell, above all in the first row.", "CCSD(T)": "On restricted Hartree–Fock orbitals, in x2c-TZVPPall, plus MP2's change on going to x2c-QZVPPall with added diffuse functions. Hf to Hg instead have cc-pwCVTZ-PP and cc-pwCVQZ-PP, with core potentials. The valence is correlated, with any shells just under it, and the rest is frozen. It isn't extrapolated to a complete basis.", "thermal_terms": "An ideal gas at 1 bar, of rigid rotors with PBE0-D3(BJ)'s unscaled harmonic vibrations. The entropy of modes under about 100 cm⁻¹ is damped by Grimme's formula. Only one conformer counts, so entropies and free energies of floppy molecules are rough. All the methods share these terms, and the spin–orbit shift.", "charges_and_bond_orders": "Intrinsic charges and spin populations come from the DFT code's own form of intrinsic atomic orbitals, and bond orders are Wiberg–Mayer indices in similar orbitals.", "spin_orbit_coupling": "Only degenerate radicals' first-order lowering is counted, from their PBE0 orbitals, or for a free atom from the DFT code's built-in PBE atom."}, "check_against_measurements": "This reaction counts as unchecked, as the check had too few cases like it. On 30 measured transition metals' bond enthalpies (nearly all to F, Cl or methyl, and none of them to Zr or Hf), ωB97M-V is off by a mean of 18 kJ/mol (4.8%), and passes the marks that were set beforehand.", "check_of_the_search": "Of 139 random reactions that were searched again, with 2.5 times the effort and other random starts, 0 of 263 species and 2 of 32 saddles came out over 4 kJ/mol lower. The largest fall in a barrier was 41 kJ/mol (13%). The reaction enthalpies moved by a mean of 0.1 kJ/mol (0.04%). That leaves out 1 whose repeat hadn't ended.", "products_less_reactants": {"enthalpy_at_298_K_kJ_per_mol": {"ωB97M-V": 320.4, "PBE0-D3(BJ)": 326.0, "r²SCAN-D4": 344.3, "ωB97M(2)": 341.0, "CCSD(T)": 343.1}, "agreement": "The 5 values agree on its sign. They span 24 kJ/mol, or 7% of ωB97M-V's.", "its_parts_kJ_per_mol": {"ωB97M-V electronic energy": 332.5, "spin–orbit shift": 0.0, "PBE0-D3(BJ) zero-point energy": -16.4, "heating to 298 K": 4.3}, "PBE0-D3(BJ)_entropy_at_298_K_J_per_mol_K": 159, "ωB97M-V_Gibbs_energy_at_1_bar_kJ_per_mol": {"298 K": 273, "500 K": 241, "700 K": 211}, "D3(BJ)_dispersion's_part_of_PBE0's_value_kJ_per_mol": 8.0}, "the_broken_bond_in_PBE0-D3(BJ)": {"ligand": "NH2", "distances_Å": {"Ti–N": 1.857}, "bond_order": 1.16, "relaxed_force_constant_N_per_m": 367, "ligand's_intrinsic_charge_e": -0.25, "ligand's_Bader_charge_e": -0.45, "electronic_energy_to_part_the_unrelaxed_fragments_kJ_per_mol": 369, "their_relaxation_afterwards_kJ_per_mol": {"the rest": -27, "the ligand": -4}}, "ceilings_on_the_rate": {"method": "A rough ceiling, as no path was searched: the equilibrium constant, times the rate at which the two products would rejoin if every collision of hard spheres 5 Å across did so, and at most kT/h. A barrier to rejoining, a change of spin or the need to line up makes the real rate lower, perhaps by powers of ten. It's the forward rate alone, in the high-pressure limit, so a small molecule at a reactor's pressure can be far slower, and a surface far faster. The rates aren't checked against measurements, and an error of 10 kJ/mol changes one 8-fold at 300 °C. The methods share their entropies, whose error can be tenfold too, and isn't in the spread.", "200 °C": {"log10_of_the_rate_per_s": {"ωB97M-V": -17.1, "PBE0-D3(BJ)": -17.7, "r²SCAN-D4": -19.7, "ωB97M(2)": -19.4, "CCSD(T)": -19.6}, "spread_across_methods_in_powers_of_ten": 2.6, "in_ωB97M-V": {"set_by": "the products' parting", "ΔH_kJ_per_mol": 319, "log10_of_the_prefactor_of_exp(−ΔH/RT)_per_s": 18.1}}, "300 °C": {"log10_of_the_rate_per_s": {"ωB97M-V": -11.0, "PBE0-D3(BJ)": -11.5, "r²SCAN-D4": -13.2, "ωB97M(2)": -12.9, "CCSD(T)": -13.1}, "spread_across_methods_in_powers_of_ten": 2.2, "in_ωB97M-V": {"set_by": "the products' parting", "ΔH_kJ_per_mol": 318, "log10_of_the_prefactor_of_exp(−ΔH/RT)_per_s": 18.0}}, "400 °C": {"log10_of_the_rate_per_s": {"ωB97M-V": -6.8, "PBE0-D3(BJ)": -7.2, "r²SCAN-D4": -8.6, "ωB97M(2)": -8.4, "CCSD(T)": -8.5}, "spread_across_methods_in_powers_of_ten": 1.9, "in_ωB97M-V": {"set_by": "the products' parting", "ΔH_kJ_per_mol": 317, "log10_of_the_prefactor_of_exp(−ΔH/RT)_per_s": 17.8}}}, "species": [{"species": "TiCl2(NH2)2", "name": "diamidodichlorotitanium", "formula": "H4Cl2N2Ti", "spin": "singlet", "starts_relaxed": {"by the learned potential": 32, "by DFT, until clearly higher": 1}, "in_PBE0-D3(BJ)": {"bonds_to_the_centre": [{"ligand": "Cl", "count": 2, "distances_Å": {"Ti–Cl": 2.21}, "bond_order": 0.93, "relaxed_force_constant_N_per_m": 228, "ligand's_intrinsic_charge_e": -0.41}, {"ligand": "NH2", "count": 2, "distances_Å": {"Ti–N": 1.857}, "bond_order": 1.16, "relaxed_force_constant_N_per_m": 367, "ligand's_intrinsic_charge_e": -0.25}], "angles_degrees": {"Cl–Ti–Cl": [113], "Cl–Ti–N": [109, 110], "N–Ti–N": [106]}, "centre's_charge_e": {"intrinsic": 1.32, "Bader": 2.13}, "dipole_moment_D": 3.44, "highest_filled_level_eV": -7.93, "orbital_gap_eV": 5.63, "zero_point_energy_kJ_per_mol": 137.9, "entropy_at_298_K_J_per_mol_K": 382, "strongest_harmonic_infrared_bands_[cm⁻¹,km/mol]": [[440, 140], [545, 194], [734, 158], [746, 151], [3560, 166]], "atoms_Å": "Ti 0.000 0.000 0.000; Cl 1.951 0.384 -0.965; Cl -1.509 1.538 -0.492; N 0.229 -0.067 1.842; H 0.565 0.720 2.381; H 0.047 -0.858 2.441; N -0.625 -1.673 -0.487; H -0.037 -2.425 -0.820; H -1.602 -1.902 -0.607"}}, {"species": "TiCl2(NH2)", "name": "amidodichlorotitanium", "formula": "H2Cl2NTi", "spin": "doublet", "⟨S²⟩_in_ωB97M-V": 0.753, "starts_relaxed": {"by the learned potential": 24, "by DFT, until clearly higher": 5}, "in_PBE0-D3(BJ)": {"bonds_to_the_centre": [{"ligand": "Cl", "count": 2, "distances_Å": {"Ti–Cl": 2.215}, "bond_order": 0.92, "relaxed_force_constant_N_per_m": 227, "ligand's_intrinsic_charge_e": -0.45}, {"ligand": "NH2", "count": 1, "distances_Å": {"Ti–N": 1.867}, "bond_order": 1.16, "relaxed_force_constant_N_per_m": 357, "ligand's_intrinsic_charge_e": -0.3}], "angles_degrees": {"Cl–Ti–Cl": [126], "Cl–Ti–N": [117]}, "centre's_charge_e": {"intrinsic": 1.2, "Bader": 1.81}, "centre's_intrinsic_spin_population": 1.09, "dipole_moment_D": 2.84, "highest_filled_level_eV": -6.71, "orbital_gap_eV": 4.41, "zero_point_energy_kJ_per_mol": 71.0, "entropy_at_298_K_J_per_mol_K": 346, "strongest_harmonic_infrared_bands_[cm⁻¹,km/mol]": [[503, 150], [529, 178], [724, 154], [1518, 53], [3553, 79]], "atoms_Å": "Ti 0.000 0.000 0.000; Cl -1.532 1.277 -0.963; Cl -0.074 -0.790 2.067; N 1.494 -0.449 -1.025; H 1.654 -0.158 -1.981; H 2.266 -1.024 -0.713"}}, {"species": "NH2", "name": "aminyl radical", "formula": "H2N", "smiles": "[NH2]", "spin": "doublet", "⟨S²⟩_in_ωB97M-V": 0.753}], "run_times": ["search over shapes, conformers and spins, with the learned potential OrbMol-v2, 3 runs (3 to 9 atoms): 13 to 51 s each on 4 vCPUs (AMD EPYC).", "PBE0-D3(BJ) relaxations and vibrations, in the DFT code, 3 runs (3 to 9 atoms): 11 to 588 s each on 4 vCPUs (AMD EPYC).", "single points in four functionals, with PBE0's charges and bond orders, in the DFT code, 3 runs (3 to 9 atoms): 13 to 190 s each on 4 vCPUs (AMD EPYC).", "CCSD(T) in a triple-zeta basis, and MP2 in a quadruple-zeta one, in the DFT code (9 atoms): 28 s on 16 vCPUs (AMD EPYC).", "CCSD(T) in a triple-zeta basis, and MP2 in a quadruple-zeta one, in the DFT code (6 atoms): 204 s on 8 vCPUs (AMD EPYC).", "CCSD(T) in a triple-zeta basis, and MP2 in a quadruple-zeta one, in the DFT code (3 atoms): 6 s on 4 vCPUs (AMD EPYC).", "PBE0-D3(BJ) single points of the two unrelaxed fragments, in the DFT code (6 atoms): 18 s on 4 vCPUs (AMD EPYC)."]}